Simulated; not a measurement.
{"formula": "BiB2O4F", "space_group": "P3_2", "property": "quasiparticle band gap", "method": {"name": "G₀W₀ from r²SCAN, without phonons or spin–orbit coupling, but for the values that name the coupling", "program": "dft", "known_error": "In our tests on nine simple compounds of Tl, Pb or Bi, G₀W₀ from r²SCAN was 0.3 eV too wide on average with spin–orbit coupling."}, "notes": ["For the gap with spin–orbit coupling, each band edge is moved as the coupling moves it in r²SCAN.", "Excitons absorb light below this gap: by some tens of meV in a covalent semiconductor, by up to several tenths of an eV in an oxide, and by 1 to 4 eV where molecular ions or separate groups, such as NO₂⁻ or VO₄³⁻, hold them.", "The DFT code gives the quasiparticle levels, and our own scripts extrapolate them in plane waves and k-points and interpolate them onto a denser mesh of k-points.", "Coordinates of k are in the reciprocal axes of the conventional cell."], "caution": "Some of these results are doubtful; see the notes after them.", "values": {"band_gap_eV": 6.93, "gap_type": "direct, or nearly so", "valence_top_at": "L", "conduction_bottom_at": "L", "least_direct_gap_eV": 6.93, "numerical_error_eV": 0.1, "quasiparticle_weight_at_valence_top": 0.79, "quasiparticle_weight_at_conduction_bottom": 0.84, "gap_between_the_same_states_in_r²SCAN_eV": 5.01, "gap_between_the_same_states_with_bare_exchange_eV": 13.9, "band_gap_with_spin_orbit_eV": 6.03, "gap_type_with_spin_orbit": "indirect, but nearly direct", "conduction_bottom_with_spin_orbit_at": "near k = (0.06, 0.42, 0.31)", "least_direct_gap_with_spin_orbit_eV": 6.05}, "measured": ["Measured: band gap 4.43 eV (powder, 295 K, UV-Vis diffuse reflectance)."], "structure": {"cell": {"a": 6.722, "c": 6.47}, "sites": [["Bi", "3a", 0.0393, 0.4331, 0], ["B", "3a", 0.017, 0.3965, 0.4506], ["B", "3a", 0.0237, 0.9035, 0.0018], ["O", "3a", 0.0375, 0.0946, 0.886], ["O", "3a", 0.149, 0.5914, 0.3149], ["O", "3a", 0.1529, 0.3528, 0.6007], ["O", "3a", 0.3108, 0.1089, 0.6404], ["F", "3a", 0.5763, 0.1445, 0.9025]], "relaxed_in": "r²SCAN", "starting_structure": "a measured one from the Crystallography Open Database"}, "ground_state": {"method": "r²SCAN", "program": "dft", "energy_above_hull_meV_per_atom": 0, "band_gap_eV": 4.97, "band_gap_with_spin_orbit_eV": 4.06, "magnetic_order": "none"}, "notes_on_the_results": {"notes": ["Other k-points, in another valley or along a flat band, lie so near an edge in energy that whether the gap is direct is too close to tell. Taken at face value, the valence band is 0.02 eV lower at a point near k = (0.33, 0.33, 0.29) than at L, and the conduction band is 0.03 eV higher at a point near k = (0.5, −0.28, 0.38) than at L.", "In r²SCAN the valence-band top is at a point near k = (0.33, 0.33, 0.16), where G₀W₀'s band is too near its own top to tell which is higher.", "On 27 k-points, with the screening and the empty bands cut off at 100 eV, G₀W₀'s gap is an unconverged 6.45 eV. Extrapolating the mesh, from 12 and 27 points, changes that by 0.00 eV. Extrapolating the basis, by runs with harder PAW files and cutoffs of up to 260 eV on a coarser mesh, and by a remainder that is fitted to higher cutoffs in small cells, changes it by +0.49 eV. An edge lies between the mesh's points, where the correction is interpolated. The numerical error is about ±0.10 eV, mostly from the basis."]}, "run_times": {"this_property": ["G₀W₀@r²SCAN quasiparticle energies with their ground state, 4 runs (24 atoms): from 18 s (3 k-points, 653 bands, 100 eV screening cutoff) to 85 s (3 k-points, 1,309 bands, 165 eV screening cutoff) on 4 vCPUs (AMD EPYC), summing to 3.0 min.", "G₀W₀@r²SCAN quasiparticle energies with their ground state, 2 runs (24 atoms): 36 s (3×3×3 k-mesh, 653 bands, 100 eV screening cutoff) and 42 s (3 k-points, 2,501 bands, 260 eV screening cutoff) on 16 vCPUs (AMD EPYC).", "r²SCAN single point with band energies, 2 runs (24 atoms, 4×4×4 k-mesh): 15 s (bands at 4 k-points) and 17 s (bands at 8 k-points) on 4 vCPUs (AMD EPYC).", "r²SCAN+SOC single point with band energies (24 atoms, 4×4×4 k-mesh, with a search for the band edges over many further k-points): 30 s on 16 vCPUs (AMD EPYC).", "Together these used 43 vCPU-minutes."]}}